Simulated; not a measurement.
{"formula": "KMo3S3", "space_group": "P6_3/m", "property": "orbital make-up of the electronic states", "method": {"name": "r²SCAN, with Löwdin's projections of the states", "program": "our DFT code", "known_error": "In our tests on 61 crystals, our DFT code and VASP agreed within 0.05 eV on a centre and 1 point on a share nine times in ten, but another choice of orbitals often changes a share by 10 to 60% of itself, and typically moves a centre by 0.1 eV, or by 0.3 for an early metal's d and 0.7 for a metal's p."}, "notes": ["Our DFT code projects the states on free atoms' orbitals, made orthogonal by Löwdin's method, and our own script averages over energy, so counts and shares are approximate.", "A shell's centre is the mean energy of the middle 80% of its filled states, over all its element's atoms, and its marks are the means around their 10% and 90% points. Its count includes its share of the bonds, so a formally empty shell has one too.", "Energies are from the Fermi level, and states are counted down to −17 eV. A shell may have gaps between its marks, so its centre is a mean and needn't be a level. Weight in a distant band can pull a mark far out, and the centre too.", "Densities of states are of both spins, and are converged to about 5%, except beside narrow peaks and in dips. Those at the Fermi level are averaged over about 0.1 eV, so beside a steep edge they take in its tail.", "The empty d shell of K isn't projected on, though those of Ca, Sr and Ba are. So the other atoms' figures take in part of that weight, and can read up to about a fifth higher than they would beside one of those three.", "The rest of the states lies in shells that aren't named, such as most elements' outer s, or in no orbital, as between the atoms. Most metals' empty p shells aren't projected on, so their neighbours' counts and shares take in part of that weight."], "caution": "The crystal's structure or ground state is in some doubt; see the notes after the results.", "values": {"filled_shells": {"K 3p": {"electrons_per_atom": 6.0, "centre_eV": -15.18, "lower_mark_eV": -15.3, "upper_mark_eV": -14.9}, "Mo 4d": {"electrons_per_atom": 5.1, "centre_eV": -3.41, "lower_mark_eV": -6.8, "upper_mark_eV": -1.6}, "S 3p": {"electrons_per_atom": 4.7, "centre_eV": -4.47, "lower_mark_eV": -6.2, "upper_mark_eV": -2.1}}, "states_at_the_fermi_level_per_eV_per_atom": null, "mean_states_per_eV_per_atom_in_ranges_from_the_fermi_level": {"−1.5 to 0 eV": 0.13, "−0.3 to 0 eV": null, "0 to 0.3 eV": 0.033, "0 to 1.5 eV": 0.57}, "shares_at_the_fermi_level_percent": {"Mo 4d": 87, "S 3p": 11, "the rest": 2}, "states_at_the_fermi_level_per_eV_per_atom_of_its_element": null}, "structure": {"cell": {"a": 8.861, "c": 4.419}, "sites": [["K", "2c", "1/3", "2/3", 0.25], ["Mo", "6h", 0.0328, 0.1857, 0.25], ["S", "6h", 0.3527, 0.2886, 0.25]], "relaxed_in": "r²SCAN", "starting_structure": "a calculated one from the Materials Project"}, "ground_state": {"method": "r²SCAN", "program": "our DFT code", "energy_above_hull_meV_per_atom": 0, "magnetic_order": "none"}, "notes_on_the_results": {"notes": ["No value is given for the states at the Fermi level, since the k-mesh may be too coarse for them.", "No mean is given from −0.3 to 0 eV, since so many states lie near the range's far end that the table's steps of 0.05 eV, with a slight error in the Fermi level, could change it by over a tenth.", "Within 1.5 eV of the Fermi level the density of states, per eV and atom and averaged over about 0.1 eV, is highest (1.30) at +1.15 eV. It stays above half of that from +0.78 to +1.28 eV.", "The remaining notes are on the crystal's structure and ground state.", "The ground state's bands, in r²SCAN, touch or overlap only slightly, and that functional can close a real gap."]}, "run_times": {"this_property": ["Our DFT code, r²SCAN single point with density of states (14 atoms, 112 k-points, 1,215-point k-mesh for the density of states): 27 s on 16 vCPUs (AMD EPYC)."]}}